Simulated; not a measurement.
{"formula": "C6H10N4O4", "space_group": "P-1", "property": "effective masses", "method": {"name": "r²SCAN+rVV10 without spin–orbit coupling or phonons, as the bare bands' conductivity masses, averaged over each edge's carriers at 300 K", "program": "The DFT code and BoltzTraP2 26.3.1"}, "notes": ["A carrier's mass is the harmonic mean over directions.", "The distance to the next band is the least at one k-point, among the states within 0.1 eV of the edge.", "Values are capped at 50 mₑ. A heavier mass is only rough, and the interpolation's noise can make it far too light.", "Coordinates of k are in the reciprocal axes of the conventional cell.", "The remaining notes are on the crystal's structure and ground state.", "In a crystal of molecules, the gap in r²SCAN+rVV10 was typically 35 to 45% narrower than by G₀W₀ in our tests."], "caution": "Some of these results are doubtful; see the notes after them.", "structure": {"cell": {"a": 6.312, "b": 7.352, "c": 10.438, "alpha": 74.04, "beta": 87.91, "gamma": 67.26}, "sites": [["C", "2i", 0.0397, 0.2876, 0.0974], ["C", "2i", 0.1753, 0.1319, 0.9159], ["C", "2i", 0.232, 0.6849, 0.0739], ["C", "2i", 0.2768, 0.294, 0.4916], ["C", "2i", 0.3497, 0.7755, 0.6138], ["C", "2i", 0.3685, 0.7972, 0.3785], ["H", "2i", 0.086, 0.8199, 0.2239], ["H", "2i", 0.1702, 0.8791, 0.5868], ["H", "2i", 0.1963, 0.4519, 0.4277], ["H", "2i", 0.2095, 0.2835, 0.5897], ["H", "2i", 0.2344, 0.1946, 0.4458], ["H", "2i", 0.3166, 0.5583, 0.9182], ["H", "2i", 0.3789, 0.1136, 0.0716], ["H", "2i", 0.3588, 0.6223, 0.6679], ["H", "2i", 0.4284, 0.8296, 0.6787], ["H", "2i", 0.4808, 0.7842, 0.2959], ["O", "2i", 0.0791, 0.3303, 0.196], ["O", "2i", 0.1592, 0.8359, 0.3622], ["O", "2i", 0.3339, 0.0308, 0.8605], ["O", "2i", 0.4308, 0.6253, 0.1205], ["N", "2i", 0.0489, 0.7955, 0.1327], ["N", "2i", 0.1799, 0.6498, 0.9592], ["N", "2i", 0.211, 0.1751, 0.0309], ["N", "2i", 0.4748, 0.7684, 0.4942]], "relaxed_in": "r²SCAN+rVV10", "starting_structure": "a measured one from the Crystallography Open Database"}, "values": {"electron_mass_mₑ": 2.3, "electron_masses_by_direction_mₑ": {"at 5° from the normal to the bc plane": 1.3, "at 2° from b": 2.0, "normal to the ab plane": "over 50"}, "electron_density_of_states_mass_mₑ": 3.3, "effective_density_of_conduction_states_at_300_K_per_cm3": 1.5e+20, "conduction_bottom_at": "Γ", "distance_to_the_next_conduction_band_eV": 0.25, "hole_mass_mₑ": 11, "hole_masses_by_direction_mₑ": {"at 15° from b": 5.2, "at 7° from a": 15, "normal to the ab plane": "over 50"}, "hole_density_of_states_mass_mₑ": 12, "effective_density_of_valence_states_at_300_K_per_cm3": 1e+21, "valence_top_at": "near k = (0.23, 0.4, 0.29)", "distance_to_the_next_valence_band_eV": 0.2}, "ground_state": {"method": "r²SCAN+rVV10", "program": "dft", "energy_above_hull_meV_per_atom": 109, "magnetic_order": "none"}, "notes_on_the_results": {"notes": ["Electrons, whose edge lies at Γ: 1.26 mₑ at 5° from the normal to the bc plane, 2.02 at 2° from b and 330 normal to the ab plane, with a harmonic mean of 2.32. Their density-of-states mass, with all bands and valleys, is 3.25 mₑ. At the edge's own wavevector, the next band lies 0.32 eV higher. Among the states within 0.1 eV of the edge, that vertical distance falls to about 0.25 eV.", "Holes, whose edge lies at a point near k = (0.23, 0.4, 0.29): 5.17 mₑ at 15° from b, 14.6 at 7° from a and 350 normal to the ab plane, with a harmonic mean of 11.3. Their density-of-states mass, with all bands and valleys, is 11.9 mₑ. At the edge's own wavevector, the next band lies 0.42 eV lower. Among the states within 0.1 eV of the edge, that vertical distance falls to about 0.20 eV.", "The remaining notes are on the crystal's structure and ground state.", "Its volume ends 6% smaller than in the measured structure from which it began. The calculation leaves out thermal and zero-point expansion.", "Learned potentials relaxed some other structures of this formula and put them higher, and DFT didn't calculate them, so one may still be lower."], "on_the_method": {"known_error": "We have no test on crystals of molecules or on bands as narrow as its holes', whose masses depend strongly on the functional, and whose real carriers often hop as small polarons."}}, "run_times": {"this_property": ["r²SCAN+rVV10 single point with band energies, 5 runs (48 atoms, 24 k-points): from 4 s (bands at 1 k-point) to 44 s (bands at 320 k-points) on 16 vCPUs, summing to 1.7 min.", "BoltzTraP2, band interpolation and Boltzmann transport (48 atoms, 4 bands, 328 irreducible k-points): 3 s on 4 vCPUs (Intel Xeon).", "Together these used 28 vCPU-minutes."]}}